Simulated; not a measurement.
{"formula": "VSe2", "space_group": "Cmce", "property": "effective masses", "method": {"name": "r²SCAN+rVV10 without spin–orbit coupling or phonons, as the bare bands' conductivity masses, averaged over each edge's carriers at 300 K", "program": "The DFT code and BoltzTraP2 26.3.1", "known_error": "We have no test on magnets, whose masses depend strongly on the functional."}, "notes": ["The layers lie in the ab plane.", "A carrier's mass is the harmonic mean over directions.", "The distance to the next band is the least at one k-point, among the states within 0.1 eV of the edge.", "The moments are held in their order, which a real crystal may have lost at 300 K. Another order, even of nearly the same energy, can halve or double a heavy mass.", "Values are capped at 50 mₑ. A heavier mass is only rough, and the interpolation's noise can make it far too light.", "Coordinates of k are in the reciprocal axes of the conventional cell.", "The remaining notes are on the crystal's structure and ground state.", "Without a U, the gap in r²SCAN+rVV10 of a compound with moments on an open d shell can be several times too narrow.", "r²SCAN+rVV10 can choose the wrong magnetic order, or give one to a crystal that really has none."], "caution": "Some of these results are doubtful; see the notes after them.", "structure": {"cell": {"a": 3.341, "b": 5.77, "c": 25.736}, "sites": [["V", "8f", 0, -0.0004, 0.124], ["Se", "8f", 0, 0.1668, 0.5626], ["Se", "8f", 0, 0.1668, 0.6855]], "relaxed_in": "r²SCAN+rVV10", "starting_structure": "a calculated one from the Alexandria database"}, "values": {"electron_mass_mₑ": 1.3, "electron_masses_by_direction_mₑ": {"along b": 0.82, "along a": 0.91, "along c": "over 50"}, "electron_mass_within_layers_mₑ": 0.86, "electron_density_of_states_mass_mₑ": 4.5, "effective_density_of_conduction_states_at_300_K_per_cm3": 2.4e+20, "conduction_bottom_at": "near k = (0.67, 0, 0)", "distance_to_the_next_conduction_band_of_its_spin_eV": 0.0, "hole_mass_mₑ": 1.7, "hole_masses_by_direction_mₑ": {"along c": 1.5, "along a": 1.7, "along b": 2.2}, "hole_mass_within_layers_mₑ": 1.9, "hole_density_of_states_mass_mₑ": 1.8, "effective_density_of_valence_states_at_300_K_per_cm3": 6.2e+19, "valence_top_at": "Γ", "distance_to_the_next_valence_band_of_its_spin_eV": 0.0}, "ground_state": {"method": "r²SCAN+rVV10", "program": "dft", "energy_above_hull_meV_per_atom": 8, "magnetic_order": "antiferromagnetic", "kind_of_order_is_decided_in_this_method": false}, "notes_on_the_results": {"notes": ["Electrons, whose edge lies at a point near k = (0.67, 0, 0): 0.82 mₑ along b, 0.91 along a and 96 along c, with a harmonic mean of 1.29. Within the layers the mass runs from 0.82 mₑ along b to 0.91 along a, with a harmonic mean of 0.86. Their density-of-states mass, with all bands and valleys, is 4.51 mₑ. Two bands of one spin meet at the edge, to within 5 meV.", "The gap of these bands, 0.35 eV, is well under HSE06's, 0.70, but HSE06 can overstate the gaps of such compounds, so either may be the nearer.", "The real crystal may be a metal, without these band edges.", "The remaining notes are on the crystal's structure and ground state.", "The magnetic order is undecided, since the lowest states are too close to rank with confidence.", "The gap depends on the order: in r²SCAN+rVV10 and on the same k-points, another state, with a net moment of 0.5 μB per formula unit, has a gap that is 0.09 eV narrower."]}, "run_times": {"this_property": ["r²SCAN+rVV10 single point with band energies, 6 runs (12 atoms, 200 k-points, spin-polarised): from 21 s (bands at 1 k-point) to 96 s (bands at 320 k-points) on 16 vCPUs (AMD EPYC), summing to 6.1 min.", "BoltzTraP2, band interpolation and Boltzmann transport (12 atoms, 14 bands, 458 irreducible k-points): 10 s on 4 vCPUs (AMD EPYC).", "Together these used 99 vCPU-minutes."]}}